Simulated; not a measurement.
{"formula": "Rb3Cu2PdF9", "space_group": "P-3m1", "property": "magnetic ground state among collinear orders", "method": {"name": "r²SCAN", "program": "dft", "known_error": "On oxides and halides that come out as metals without a U in our tests, it told rightly whether a magnet has a net moment or is an antiferromagnet in 25 of 44, and gave moments to 32 of 38 that have no magnetic order. Its competing phases and elements may have used any of our builds. Put on one zero, their energies agreed within 0.13 meV per atom in nine of ten, but about one magnetic run in fifty ended in another state."}, "notes": ["The moments are spins alone, and a site's is that within a sphere whose radius is about 0.4 of its atom's shortest bond.", "A label such as F1 counts that element's sites, in the structure's order.", "The polarisation is averaged over about 0.1 eV, and is negative since it favours the spin of the negative moments.", "Without a U, r²SCAN can turn an insulating oxide or halide with moments into a metal.", "r²SCAN can give a metal moments that are too large, or that the real one lacks, and can choose the wrong order."], "caution": "Some of these results are doubtful; see the notes after them.", "structure": {"cell": {"a": 5.855, "c": 7.182}, "sites": [["Rb", "1a", 0, 0, 0], ["Rb", "2d", "1/3", "2/3", 0.3337], ["Cu", "2d", "1/3", "2/3", 0.8429], ["Pd", "1b", 0, 0, 0.5], ["F", "3e", 0.5, 0, 0], ["F", "6i", 0.1722, 0.8278, 0.6756]], "relaxed_in": "r²SCAN", "starting_structure": "a calculated one from the Alexandria database"}, "values": {"magnetic_order": "ferrimagnetic", "kind_of_order_is_decided_in_this_method": true, "net_moment_μB_per_formula_unit": 0.0, "site_moments_μB": {"Cu": 0.66, "Pd": -1.23, "F1": 0.07}, "spin_polarisation_at_fermi_level_percent": -100, "whole_band_gap_of_the_insulating_spin_eV": 1.83, "list_of_orders": [{"order": "the ground state's order (spins opposed in none of the Cu–Cu pairs at 4.05 Å and all of the Cu–Pd pairs at 4.21 Å)", "energy_meV_per_magnetic_atom": -95}, {"order": "spins opposed in 1/3 of the Cu–Cu pairs at 4.05 Å and 2/3 of the Cu–Pd pairs at 4.21 Å", "energy_meV_per_magnetic_atom": -50}, {"order": "spins opposed in 1/3 of the Cu–Cu pairs at 4.05 Å and 1/3 of the Cu–Pd pairs at 4.21 Å", "energy_meV_per_magnetic_atom": -44}, {"order": "spins opposed in all of the Cu–Cu pairs at 4.05 Å and all of the Cu–Pd pairs at 4.21 Å", "energy_meV_per_magnetic_atom": -15.9}, {"order": "parallel spins (0.8 μB on Cu)", "energy_meV_per_magnetic_atom": 0}]}, "ground_state": {"method": "r²SCAN", "program": "dft", "energy_above_hull_meV_per_atom": 24}, "notes_on_the_results": {"notes": ["By their coarse meshes of k-points, the list's energies can be several meV off.", "Spins are parallel out to 4.06 Å, and opposed in all of the Cu–Pd pairs at 4.18 Å and in all at 5.80 Å. The pairs that F bridges at over 140° are Cu–F–Cu at 4.06 Å (180°), all parallel; and Cu–F–Pd at 4.18 Å (180°), all opposed.", "This is the lowest state found from ten collinear starts. The list's distances and energies, per Cu or Pd atom, are from rougher runs with fewer k-points, on the structure relaxed from parallel spins. With the two compared states relaxed and with the full k-points, this state lies 110 meV per Cu or Pd atom below parallel spins. The list leaves out further states, from −29 up.", "The Cu ions lie on a symmetry axis and, by a rough count from the net moment, may have their d level partly filled, and no run started from a Jahn–Teller distortion that alternates from ion to ion. So r²SCAN could have missed a gap that needs such a distortion, or an order of the orbitals or charges.", "The ground state's Fermi level lies about 0.7 eV above a gap of about 0.4 eV, with 2 electrons between them for every 15 atoms. It is a half-metal, with its gap in the spin of the positive moments."]}}